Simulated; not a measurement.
{"formula": "RaFeCl4", "space_group": "I4_122", "property": "effective masses", "method": {"name": "r²SCAN+U+rVV10 without spin–orbit coupling or phonons, as the bare bands' conductivity masses, averaged over each edge's carriers at 300 K", "program": "The DFT code and BoltzTraP2 26.3.1"}, "notes": ["A carrier's mass is the harmonic mean over directions.", "The distance to the next band is the least at one k-point, among the states within 0.1 eV of the edge.", "The moments are held in their order, which a real crystal may have lost at 300 K. Another order, even of nearly the same energy, can halve or double a heavy mass.", "Values are capped at 50 mₑ. A heavier mass is only rough, and the interpolation's noise can make it far too light.", "These masses can depend strongly on the U, and with the same U two codes differed by a quarter in one of our tests. Real carriers in such a crystal may hop as small polarons, which are left out.", "Coordinates of k are in the reciprocal axes of the conventional cell.", "The remaining notes are on the crystal's structure and ground state.", "Nearly all the compounds of Ra from which the hull is built are copies of like elements' compounds, so a missing competing phase is likelier than usual.", "In our tests on five chlorides and bromides, the gap in r²SCAN with a U was up to 1.5 eV too narrow.", "r²SCAN+U+rVV10 can choose the wrong magnetic order, or give one to a crystal that really has none.", "With a U, an order of the d orbitals can distort a crystal far more than it really does."], "caution": "Some of these results are doubtful; see the notes after them.", "values": {"electron_mass_mₑ": 47, "electron_masses_by_direction_mₑ": {"in the ab plane": 42, "along c": "over 50"}, "electron_density_of_states_mass_mₑ": 13, "effective_density_of_conduction_states_at_300_K_per_cm3": 1.2e+21, "conduction_bottom_at": "Γ", "distance_to_the_next_conduction_band_of_its_spin_eV": 0.28, "hole_mass_mₑ": 21, "hole_masses_by_direction_mₑ": {"in the ab plane": "over 50", "along c": 9.3}, "hole_density_of_states_mass_mₑ": 13, "effective_density_of_valence_states_at_300_K_per_cm3": 1.2e+21, "valence_top_at": "near k = (0.48, 0.48, 0.45)", "distance_to_the_next_valence_band_of_its_spin_eV": 1.18}, "structure": {"cell": {"a": 9.835, "c": 8.375}, "sites": [["Ra", "4a", 0, 0, 0], ["Fe", "4b", 0, 0, 0.5], ["Cl", "16g", 0.0064, 0.6825, 0.9243]], "relaxed_in": "r²SCAN+U+rVV10 (U = 2.5 eV on Fe)", "starting_structure": "a guess, made by putting other elements into a known structure and scaling its cell"}, "ground_state": {"method": "r²SCAN+U+rVV10", "program": "dft", "energy_above_hull_meV_per_atom": 82, "magnetic_order": "antiferromagnetic"}, "notes_on_the_results": {"notes": ["Electrons, whose edge lies at Γ: 41.9 mₑ in the ab plane and 64 along c, with a harmonic mean of 47.2. Their density-of-states mass, with all bands and valleys, is 12.8 mₑ. At the edge's own wavevector, the next band of its spin lies 0.44 eV higher. Among the states within 0.1 eV of the edge, that vertical distance falls to about 0.28 eV.", "Holes, whose edge lies at a point near k = (0.48, 0.48, 0.45): 58 mₑ in the ab plane and 9.29 along c, with a harmonic mean of 21.1. Their density-of-states mass, with all bands and valleys, is 13.3 mₑ. At the edge's own wavevector, the next band of its spin lies 1.41 eV lower. Among the states within 0.1 eV of the edge, that vertical distance falls to about 1.18 eV.", "The remaining notes are on the crystal's structure and ground state.", "The crystal's relaxation began in space group I4_1/amd with 12 atoms in the primitive cell, and didn't keep that symmetry."], "on_the_method": {"known_error": "We have no test on magnets or on bands as narrow as its electrons' and holes', whose masses depend strongly on the functional and the U, and whose real carriers often hop as small polarons."}}, "run_times": {"this_property": ["r²SCAN+U+rVV10 single point with band energies, 5 runs (12 atoms, 5×5×5 k-mesh, spin-polarised): from 76 s (bands at 27 k-points) to 5.8 min (bands at 320 k-points) on 16 vCPUs (Intel Xeon), summing to 17 min.", "BoltzTraP2, band interpolation and Boltzmann transport (12 atoms, 8 bands, 66 irreducible k-points): 7 s on 4 vCPUs (AMD EPYC).", "Together these used 4.5 vCPU-hours."]}}